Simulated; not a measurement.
{"formula": "Na2CuP", "space_group": "Cmcm", "property": "Seebeck coefficient against doping and temperature", "of": {"carriers": "electrons"}, "method": {"name": "Boltzmann equation at a constant relaxation time, on r²SCAN's bands with spin–orbit coupling", "program": "The DFT code and BoltzTraP2 26.3.1", "known_error": "In our tests on 18 doped crystals with gaps under 1 eV in r²SCAN, it missed 76 measured coefficients by 24 μV/K in the median, and nine in ten by under 100."}, "notes": ["BoltzTraP2 interpolated the bands from 399 k-points that symmetry leaves distinct, and misses further points near the edges by about 1 meV.", "Each mass is that of one parabolic band with as many electrons and the same conductivity or Seebeck coefficient. Those are of the electrons alone, and count the undoped crystal's own among them.", "The values without an axis are for grains of all orientations side by side.", "While one sign of carrier conducts, the coefficient depends on how the relaxation time changes with energy, and not on its length. The second set of values has scattering in proportion to the density of states, which in doped crystals missed measurements by more, nearly always falling short, and sometimes had the wrong sign.", "Doping only moves the Fermi level in the static crystal's bands, which is crude at 10²¹ per cm³. Phonon drag and polarons are left out, and whether the crystal can be so doped or so heated isn't calculated."], "caution": "Some of these results are doubtful; see the notes after them.", "structure": {"cell": {"a": 8.632, "b": 6.928, "c": 5.186}, "sites": [["Na", "8g", 0.1728, 0.3573, 0.25], ["Cu", "4a", 0, 0, 0], ["P", "4c", 0, 0.7398, 0.25]], "relaxed_in": "r²SCAN", "starting_structure": "a measured one from the Crystallography Open Database"}, "values": {"net_doping_per_cm3": [1e+18, 1e+19, 1e+20, 1e+21], "seebeck_coefficient_microvolt_per_K": {"300 K": [-393, -206, -76, -35], "600 K": [-505, -311, -153, -66], "900 K": [-458, -388, -214, -90]}, "seebeck_coefficient_with_scattering_by_density_of_states_microvolt_per_K": {"300 K": [-332, -151, -27, -14], "600 K": [-426, -233, -69, -27], "900 K": [-448, -290, -115, -44]}, "seebeck_coefficient_by_axis_microvolt_per_K": {"a": {"300 K": [-387, -200, -81, -21], "600 K": [-506, -314, -161, -50], "900 K": [-440, -390, -217, -79]}, "b": {"300 K": [-393, -206, -86, -32], "600 K": [-519, -327, -174, -59], "900 K": [-469, -408, -233, -83]}, "c": {"300 K": [-394, -206, -74, -37], "600 K": [-502, -309, -148, -69], "900 K": [-458, -384, -211, -93]}}, "conductivity_over_relaxation_time_1e18_per_ohm_m_s": {"300 K": [0.1, 0.99, 8.9, 68], "600 K": [0.092, 0.91, 8.5, 66], "900 K": [0.12, 0.84, 7.9, 64]}, "conductivity_over_relaxation_time_by_axis_1e18_per_ohm_m_s": {"a": {"300 K": [0.028, 0.27, 2.3, 19], "600 K": [0.025, 0.25, 2.3, 18], "900 K": [0.033, 0.23, 2.2, 17]}, "b": {"300 K": [0.032, 0.32, 2.9, 32], "600 K": [0.031, 0.31, 3.1, 30], "900 K": [0.044, 0.31, 3.1, 28]}, "c": {"300 K": [0.24, 2.4, 21, 150], "600 K": [0.22, 2.2, 20, 150], "900 K": [0.28, 2.0, 19, 150]}}, "undoped_seebeck_coefficient_microvolt_per_K": {"600 K": -358, "900 K": -267}, "undoped_seebeck_coefficient_with_scattering_by_density_of_states_microvolt_per_K": {"600 K": -670, "900 K": -462}, "undoped_seebeck_coefficient_by_axis_microvolt_per_K": {"a": {"600 K": -186, "900 K": -215}, "b": {"600 K": -284, "900 K": -262}, "c": {"600 K": -392, "900 K": -274}}, "undoped_conductivity_over_relaxation_time_1e18_per_ohm_m_s": {"600 K": 0.0024, "900 K": 0.072}, "undoped_conductivity_over_relaxation_time_by_axis_1e18_per_ohm_m_s": {"a": {"600 K": 0.00075, "900 K": 0.021}, "b": {"600 K": 0.00086, "900 K": 0.027}, "c": {"600 K": 0.0056, "900 K": 0.17}}, "undoped_carriers_of_each_sign_per_cm3": {"600 K": 1.9e+16, "900 K": 6.3e+17}, "fermi_level_above_the_conduction_band_bottom_eV": {"300 K": [-0.05, 0.02, 0.15, 0.43], "600 K": [-0.16, -0.04, 0.13, 0.42], "900 K": [-0.29, -0.13, 0.08, 0.41]}, "conductivity_mass_in_electron_masses": {"300 K": [0.28, 0.28, 0.32, 0.41], "600 K": [0.31, 0.31, 0.33, 0.43], "900 K": [0.33, 0.34, 0.36, 0.44]}, "seebeck_mass_in_electron_masses": {"300 K": [0.46, 0.47, 0.56, 1.2], "600 K": [0.55, 0.56, 0.67, 1.1], "900 K": [0.68, 0.69, 0.78, 1.1]}, "highest_power_factor_over_relaxation_time_1e10_W_per_m_K2_s": {"300 K": 9.1, "600 K": 31, "900 K": 56}, "doping_at_that_power_factor_per_cm3": {"300 K": 6e+20, "600 K": 6e+20, "900 K": 6e+20}, "seebeck_coefficient_at_that_power_factor_microvolt_per_K": {"300 K": -45, "600 K": -83, "900 K": -114}, "with_a_coefficient_of_at_least_100_microvolt_per_K": {"highest_power_factor_over_relaxation_time_1e10_W_per_m_K2_s": {"300 K": 5.0, "600 K": 29}, "doping_at_that_power_factor_per_cm3": {"300 K": 4e+19, "600 K": 4e+20}, "seebeck_coefficient_at_that_power_factor_microvolt_per_K": {"300 K": -113, "600 K": -100}}, "gap_of_these_bands_eV": 0.82}, "ground_state": {"method": "r²SCAN", "program": "dft", "energy_above_hull_meV_per_atom": 0, "magnetic_order": "none"}, "notes_on_the_results": {"notes": ["The undoped crystal's own electrons and holes change the coefficient by 10 μV/K or more up to 10¹⁸ per cm³ at 900 K, and the second set's often at heavier doping and lower temperature too. Those values hang on the gap, and on giving electrons and holes the same relaxation time. r²SCAN usually makes a gap too narrow. HSE06 gives these bands a gap of 1.31 eV.", "The bands have a gap of 0.82 eV, against a gap of 0.82 eV without spin–orbit coupling.", "Within 0.3 eV of their bottom, the conduction bands have minima at Γ (one valley), at the zone-boundary point k = (1, 0, 0) (one valley, 0.19 eV higher) and at Γ (one valley, 0.21 eV higher). Here k is in the reciprocal axes of the conventional cell. Valleys with a barrier of under 15 meV between them count as one.", "The undoped values hang on the gap, and the coefficient above all on the assumption that electrons and holes have the same relaxation time. At 600 K they hold only for a perfect crystal, since a real one's defects can outnumber so few carriers. At 300 K the gap is too wide for the sums to give them.", "The highest power factor is sought among the dopings of 10¹⁷ to 10²¹ per cm³ that give the coefficient the carriers' own sign, and leave the Fermi level within 0.5 eV of the gap. At 300 and 600 K its coefficient is under 100 μV/K in size, so the carriers' own conduction of heat would leave a poor thermoelectric.", "The remaining notes are on the crystal's structure and ground state.", "At its size, the gap in r²SCAN is typically 20 to 40% too narrow, by our tests, and can be under half the real one."]}, "run_times": {"this_property": ["r²SCAN+SOC single point with band energies, 4 runs (8 atoms, 144 k-points): from 9 s (bands at 48 k-points) to 18 s (bands at 177 k-points) on 16 vCPUs (AMD EPYC), summing to 56 s.", "BoltzTraP2, band interpolation and Boltzmann transport (8 atoms, 7 bands, 399 irreducible k-points): 14 s on 4 vCPUs (Intel Xeon).", "BoltzTraP2, band interpolation and search for valleys (8 atoms, 7 bands, 399 irreducible k-points): 12 s on 4 vCPUs (Intel Xeon).", "Together these used 17 vCPU-minutes."]}}